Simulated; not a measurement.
{"formula": "Pu2Br5", "space_group": "P2_1/m", "property": "electric field gradients and quadrupole couplings", "method": {"name": "r²SCAN+rVV10", "program": "dft", "known_error": "In our tests on 74 crystals, none a known magnet or with a U, 83 quadrupole couplings lay typically 10% from the measured ones, but small ones can be far off, and in four salts with nearly degenerate d orbitals Fe's Mössbauer splittings were mostly 1.6 to 3 times too large."}, "notes": ["The gradients are for atoms at rest. Vzz is the tensor's principal value of largest size. A coupling is the size of eQVzz/h, for the isotope's tabulated quadrupole moment Q (Stone, IAEA, INDC(NDS)-0833, 2021). A site's number counts its element's sites in the structure's order.", "Spin–orbit coupling is left out, which can move the gradients at and beside Pu. In our tests it moved some heavy elements' by next to nothing, and Bi's in Bi₂Se₃ by over half.", "The gradients are those of the magnetic state, whose order, uneven filling of the orbitals or slight distortion can give a site a gradient or an asymmetry that the structure's symmetry forbids. Where it makes a site's atoms differ, the largest is given. An NQR line leaves out the hyperfine field of that order, which would split it.", "The remaining notes are on the crystal's structure and ground state.", "A partly filled 5f shell has several states in r²SCAN, and a calculation can end in one that is up to 0.1 eV per atom above the lowest, with another gap and another ranking of the magnetic orders. In our tests, r²SCAN's volumes for metals with moments on plutonium ran from 6% too small to 10% too large. In our tests, r²SCAN put plutonium's dihalides, Pu₂Cl₅ and Pu₂Br₅ 50 to 150 meV per atom below mixtures of the metal and the trihalide. That is doubtful, since a study of the phase diagram of Pu and PuCl₃ found no lower chloride (Los Alamos report LADC-5728).", "The ground state's moments on plutonium are the spins alone, without the orbital moments that spin–orbit coupling brings. The real moments on plutonium, and their order, may be quite different, and in many such metals they vanish.", "DFT can miss strong correlation in the 5f bands of plutonium, so the real states at the Fermi level may be quite different.", "Without a U, r²SCAN+rVV10 can turn an insulating oxide or halide with moments into a metal.", "r²SCAN+rVV10 can give a metal moments that are too large, or that the real one lacks, and can choose the wrong order."], "caution": "Some of these results are doubtful; see the notes after them.", "values": {"sites": {"Pu1": {"Vzz_1e21_V_per_m2": null}, "Pu2": {"Vzz_1e21_V_per_m2": null}, "Br1": {"Vzz_1e21_V_per_m2": -13.4, "asymmetry": 0.74, "Vzz_axis": "at 88° to its shortest bond (to Pu)", "isotope": "79Br", "quadrupole_coupling_size_MHz": 99.7, "highest_NQR_line_MHz": 54.2}, "Br2": {"Vzz_1e21_V_per_m2": -6.7, "asymmetry": 0.2, "Vzz_axis": "at 55° to its shortest bond (to Pu)", "isotope": "79Br", "quadrupole_coupling_size_MHz": 50.0, "highest_NQR_line_MHz": 25.2}, "Br3": {"Vzz_1e21_V_per_m2": -6.75, "asymmetry": 0.24, "Vzz_axis": "at 59° to its shortest bond (to Pu)", "isotope": "79Br", "quadrupole_coupling_size_MHz": 50.4, "highest_NQR_line_MHz": 25.4}, "Br4": {"Vzz_1e21_V_per_m2": -5.95, "asymmetry": 0.87, "Vzz_axis": "at 66° to its shortest bond (to Pu)", "isotope": "79Br", "quadrupole_coupling_size_MHz": 44.4, "highest_NQR_line_MHz": 24.8}, "Br5": {"Vzz_1e21_V_per_m2": -6.3, "asymmetry": 0.74, "Vzz_axis": "along a", "isotope": "79Br", "quadrupole_coupling_size_MHz": 47.0, "highest_NQR_line_MHz": 25.6}}}, "structure": {"cell": {"a": 7.736, "b": 4.187, "c": 13.494, "beta": 88.75}, "sites": [["Pu", "2e", 0.0643, 0.25, 0.1531], ["Pu", "2e", 0.5585, 0.25, 0.6553], ["Br", "2e", 0.1683, 0.25, 0.7715], ["Br", "2e", 0.1535, 0.25, 0.3701], ["Br", "2e", 0.45, 0.25, 0.1791], ["Br", "2e", 0.6657, 0.25, 0.4354], ["Br", "2e", 0.8027, 0.25, 0.9856]], "relaxed_in": "r²SCAN+rVV10", "starting_structure": "a guess, made by putting other elements into another crystal's structure, and relaxing or resizing it with learned potentials"}, "ground_state": {"method": "r²SCAN+rVV10", "program": "dft", "energy_above_hull_meV_per_atom": 0, "magnetic_order": "ferromagnetic"}, "notes_on_the_results": {"notes": ["In 10²¹ V/m², Vzz comes out as +12.6 (asymmetry 0.57) at Pu1 and −19.1 (asymmetry 0.43) at Pu2. That isn't given as a value, since the f shell may be partly filled, and this calculation can't be relied on for which of its orbitals are filled.", "By Löwdin's projections, Br1's p orbital along the axis of Vzz holds 1.84 electrons, and the two across it 1.73 each on average; Br2's p orbital along the axis of Vzz holds 1.81 electrons, and the two across it 1.74 each on average; Br3's p orbital along the axis of Vzz holds 1.80 electrons, and the two across it 1.74 each on average. These counts move charge from anions to cations, so they compare only between sites with like neighbours, and to about 0.03 electron. In our tests an imbalance of under 0.2 electron followed the gradient poorly.", "Where the asymmetry is near 1, Vzz's sign and axis say little.", "The remaining notes are on the crystal's structure and ground state.", "The crystal's strongest bonds, judged by their lengths, formed layers before its relaxation, and now form a three-dimensional network.", "Spin–orbit coupling takes the ground state's density of states at the Fermi level from 0.86 to 1.19 per eV per atom. So large a change may come from a sharp peak, and is then unreliable."]}, "run_times": {"this_property": ["r²SCAN+rVV10 single point with electric field gradients, 2 runs (14 atoms, spin-polarised): 3.0 min (210 k-points) and 4.3 min (448 k-points) on 16 vCPUs (AMD EPYC).", "r²SCAN+rVV10 single point (14 atoms, 224 k-points, spin-polarised): 3.1 min on 16 vCPUs (AMD EPYC).", "Together these used 2.8 vCPU-hours."]}}